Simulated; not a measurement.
{"formula": "Ba6SrZr(BO3)6", "space_group": "R-3", "property": "surface energy and band edges", "of": {"face": "(0 2 -2 1)", "terminations": ["2 O (out of 3 O), with 2 Ba at 0.28 Å beneath it as cut", "O (out of 3 O), with O at 0.14 Å beneath it as cut"]}, "method": {"name": "r²SCAN on a slab", "program": "dft"}, "notes": ["The cut shares one plane's atoms unevenly between the two sides, and a face that ends in a whole plane can have very different values.", "The cut breaks 18.7 Ba–O (2.62 to 3.06 Å), 2.1 Zr–O (2.09 Å) and 1.0 Sr–O (2.52 Å) bonds per nm², for the two new faces together.", "The slab's two sides differ, so its energy and stress are their means, and any pair of numbers is in the order of the terminations.", "The slab is bare and stoichiometric. A learned potential (PET-OMat) chose its cut.", "The remaining notes are on the crystal's structure and ground state.", "The gap in r²SCAN is typically 20 to 30% too narrow, by our tests."], "caution": "Some of these results are doubtful; see the notes after them.", "values": {"mean_surface_energy_J_per_m2": null, "ionisation_energy_eV": null, "electron_affinity_eV": null}, "structure": {"cell": {"a": 12.982, "c": 9.627}, "sites": [["Ba", "18f", 0.0371, 0.4678, 0.3092], ["Sr", "3a", 0, 0, 0], ["Zr", "3b", 0, 0, 0.5], ["B", "18f", 0.0596, 0.1925, 0.2433], ["O", "18f", 0.0092, 0.2575, 0.1995], ["O", "18f", 0.0377, 0.8692, 0.1605], ["O", "18f", 0.0423, 0.1517, 0.3822]], "relaxed_in": "r²SCAN", "starting_structure": "a calculated one from the Materials Cloud three-dimensional crystals database, as copied in the data set Massive Atomic Diversity", "slab": {"atoms": 160, "thickness_A": 24.3, "surface_cell": {"a": 9.87, "b": 9.87, "gamma": 97.7}}}, "ground_state": {"method": "r²SCAN", "program": "dft", "energy_above_hull_meV_per_atom": 0, "magnetic_order": "none"}, "notes_on_the_results": {"notes": ["As cut, the slab has an electric field inside, from a polar cut or from charge that passes between its sides, and it wasn't relaxed. Another termination of this face needn't have one. Such a field tilts a slab's levels, and makes its energy depend on its thickness. So its figures are unreliable, and none is given as a value."], "on_the_method": {"known_error": "None applies, since it gives no value."}}, "run_times": {"this_property": ["The learned potential PET-OMat, first guess at the structure, which DFT may not use (32 atoms): 10 s on 4 vCPUs (AMD EPYC).", "The learned potential PET-OMat, screening and relaxations of candidate slabs, 4 runs: from 3.0 min (at most 128 atoms, 1 face) to 19 min (at most 128 atoms, 13 faces) on 16 vCPUs, summing to 37 min.", "r²SCAN single point, 12 runs: from 19 s (64 atoms, 9 k-points, cell with vacuum) to 7.4 min (160 atoms, 36 k-points, cell with vacuum) on 16 vCPUs, summing to 24 min.", "r²SCAN single point, 5 runs: from 19 s (32 atoms, 36 k-points) to 2.5 min (64 atoms, 4 k-points, cell with vacuum) on 4 vCPUs, summing to 4.8 min.", "r²SCAN single point (160 atoms, 36 k-points, cell with vacuum): 24 s on one H100 GPU.", "r²SCAN relaxation in a fixed cell, 4 runs (4 k-points, cell with vacuum): from 60 s (64 atoms, 7 steps) to 3.6 min (160 atoms, 8 steps) on 16 vCPUs (Intel Xeon), summing to 8.1 min.", "r²SCAN relaxation in a fixed cell (64 atoms, 4 k-points, cell with vacuum, 7 steps): 56 s on 4 vCPUs (Intel Xeon 6975P-C).", "r²SCAN relaxation in a fixed cell (96 atoms, 4 k-points, cell with vacuum, 7 steps): 6 s on one H100 GPU.", "r²SCAN single point with band energies, 3 runs (9 k-points, cell with vacuum): from 92 s (96 atoms, bands at 20 k-points) to 7.1 min (160 atoms, bands at 14 k-points) on 16 vCPUs, summing to 11 min.", "r²SCAN single point with band energies (32 atoms, 3×3×3 k-mesh, bands at 1 k-point): 8 s on 4 vCPUs (AMD EPYC 9R45).", "HSE06 single point with band energies (32 atoms, 3×3×3 k-mesh, bands at 2 k-points): 29 s on 16 vCPUs (AMD EPYC).", "HSE06 single point, 3 runs (4 k-points, cell with vacuum): from 49 s (64 atoms) to 5.4 min (96 atoms) on 16 vCPUs, summing to 8.1 min.", "Together these used 24 vCPU-hours and 29 s of an H100.", "These runs were for 4 cuts of its faces together."]}}